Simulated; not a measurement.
{"formula": "Sc6IrAs2", "space_group": "P-62m", "property": "relaxed structure and formation energy", "method": {"name": "r²SCAN", "program": "dft", "known_error": "On compounds other than oxides and halides in our tests, it missed measured formation enthalpies by 0.06 eV per atom and volumes by 1.6% on average. Its competing phases and elements may have used any of our builds. Put on one zero, their energies agreed within 0.13 meV per atom in nine of ten, but about one magnetic run in fifty ended in another state."}, "notes": ["A learned potential took the relaxation's first steps, and DFT finished it. No distortion of lower symmetry was looked for, except any that an order of spins or orbitals brings, so the crystal may be unstable against one.", "The values with spin–orbit coupling rest on a further run, with no atom moved and the spins started along c. All the others leave it out.", "The hull is built from a list of measured and predicted phases of these elements, in the same method. Most of those were relaxed by a learned potential and then loosely by DFT, which in a few left the potential's cell as it was.", "In our tests the cohesive energies of 22 transition metals missed by 0.4 eV per atom on average, and a compound carries its elements' errors in proportion.", "The states at the Fermi level are averaged over about 0.1 eV.", "A label such as Sc1 counts that element's sites, in the structure's order.", "The formation energy is relative to hcp Sc (ferromagnetic in r²SCAN, unlike the real metal; the moments lower that metal by about 40 meV per Sc atom), fcc Ir and black As (not its usual form).", "Our list of phases has no other structure of this formula, so none was compared.", "r²SCAN can give a metal moments that are too large, or that the real one lacks, and can choose the wrong order."], "structure": {"cell": {"a": 7.368, "c": 3.877}, "sites": [["Sc", "3f", 0.4056, 0, 0], ["Sc", "3g", 0.7507, 0, 0.5], ["Ir", "1a", 0, 0, 0], ["As", "2d", "1/3", "2/3", 0.5]], "relaxed_in": "r²SCAN", "before_relaxation": {"source": "a calculated one from the Alexandria database", "space_group": "P-62m", "cell": {"a": 7.382, "c": 3.875}, "sites": [["Sc", "3f", 0.402, 0, 0], ["Sc", "3g", 0.7492, 0, 0.5], ["Ir", "1a", 0, 0, 0], ["As", "2d", "1/3", "2/3", 0.5]]}}, "values": {"formation_energy_eV_per_atom": -1.015, "energy_above_hull_meV_per_atom": 33, "cohesive_energy_eV_per_atom": 5.13, "band_gap_eV": 0.0, "states_at_fermi_level_per_eV_per_atom": 0.5, "unenhanced_sommerfeld_coefficient_mJ_per_K2_per_mol_of_atoms": 1.18, "density_g_per_cm3": 5.57, "volume_Å3_per_atom": 20.26, "magnetic_order": "ferromagnetic", "kind_of_order_is_decided_in_this_method": true, "net_moment_μB_per_formula_unit": 3.57, "formation_energy_with_spin_orbit_eV_per_atom": -1.015, "band_gap_with_spin_orbit_eV": 0.0, "states_at_fermi_level_with_spin_orbit_per_eV_per_atom": 0.55, "dimensions_of_bonding": 3, "is_polar": false, "nearest_neighbours_Å": {"Sc–Ir": 2.67, "Sc–As": 2.82}, "neighbours": {"Sc1": "4 As at 2.96 Å, 1 Ir at 2.99 Å and 6 Sc (2 at 3.20 and 4 at 3.25 Å)", "Sc2": "2 Ir at 2.67 Å, 2 As at 2.82 Å and 8 Sc (2 at 3.18, 2 at 3.20 and 4 at 3.25 Å)", "Ir": "9 Sc (6 at 2.67 and 3 at 2.99 Å) [tricapped trigonal prism]", "As": "9 Sc (3 at 2.82 and 6 at 2.96 Å)"}, "shortest_distances_of_other_pairs_Å": {"Ir–Ir": 3.88}, "lowest_mixture_of_other_formulas": [{"formula": "Sc5As3", "space_group": "Pnma", "share_of_atoms": 0.444, "formation_energy_eV_per_atom": -1.244, "structure_is_from": "the Materials Project"}, {"formula": "Sc11Ir4", "space_group": "Fm-3m", "share_of_atoms": 0.417, "formation_energy_eV_per_atom": -0.746, "structure_is_from": "the Materials Project"}, {"formula": "Sc3As2", "space_group": "Pnma", "share_of_atoms": 0.139, "formation_energy_eV_per_atom": -1.324, "structure_is_from": "the Materials Project"}], "energy_above_that_mixture_meV_per_atom": 33}, "notes_on_the_results": {"notes": ["Through its 4 As, Sc1 shares edges with 8 Sc, and corners with 16 Sc (Sc–As–Sc 68 to 139°). Through its 2 As, Sc2 shares edges with 2 Sc, and corners with 12 Sc (Sc–As–Sc 68 to 139°). That count leaves out Ir."]}, "run_times": {"relaxation_and_ground_state": ["The learned potential PET-MAD, first guess at the structure, which DFT may not use (9 atoms): 14 s on 4 vCPUs (AMD EPYC).", "r²SCAN single point, 10 runs (9 atoms): from 10 s (270 k-points, light settings) to 64 s (270 k-points, spin-polarised, light settings) on 4 vCPUs (AMD EPYC), summing to 6.9 min.", "r²SCAN single point, 6 runs (18 atoms, spin-polarised, light settings): from 22 s to 49 s (both of those: 180 k-points) on 16 vCPUs (AMD EPYC), summing to 3.6 min.", "r²SCAN relaxation, 4 runs (spin-polarised): from 23 s (9 atoms, 250 k-points, 6 steps) to 2.2 min (18 atoms, 312 k-points, 2 steps) on 16 vCPUs (AMD EPYC), summing to 5.0 min.", "r²SCAN single point with band energies (9 atoms, 624 k-points, bands at 128 k-points, spin-polarised): 34 s on 16 vCPUs (AMD EPYC).", "r²SCAN single point with density of states (9 atoms, 128 k-points, 1,024-point k-mesh for the density of states, spin-polarised): 18 s on 16 vCPUs (AMD EPYC).", "r²SCAN+SOC single point with density of states (9 atoms, 128 k-points, 1,024-point k-mesh for the density of states): 35 s on 16 vCPUs (AMD EPYC).", "Together these used 3.1 vCPU-hours."]}}